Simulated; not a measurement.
{"formula": "MgAlB4", "space_group": "Pbam", "property": "relaxed structure and formation energy", "method": {"name": "r²SCAN", "program": "dft", "known_error": "On alloys and other crystals with few anions or none in our tests, it missed measured formation enthalpies by 0.05 eV per atom and volumes by 1.5% on average. Its competing phases and elements may have used any of our builds. Put on one zero, their energies agreed within 0.13 meV per atom in nine of ten, but about one magnetic run in fifty ended in another state."}, "notes": ["A learned potential took the relaxation's first steps, and DFT finished it. No distortion of lower symmetry was looked for, except any that an order of spins or orbitals brings, so the crystal may be unstable against one.", "The hull is built from a list of measured and predicted phases of these elements, in the same method. Most of those were relaxed by a learned potential and then loosely by DFT, which in a few left the potential's cell as it was.", "The states at the Fermi level are averaged over about 0.1 eV.", "A label such as B1 counts that element's sites, in the structure's order.", "The formation energy is relative to hcp Mg, fcc Al and α-rhombohedral B."], "structure": {"cell": {"a": 5.884, "b": 11.311, "c": 3.353}, "sites": [["Mg", "4g", 0.128, 0.1507, 0], ["Al", "4g", 0.1414, 0.4092, 0], ["B", "4h", 0.0179, 0.6961, 0.5], ["B", "4h", 0.1156, 0.5501, 0.5], ["B", "4h", 0.1321, 0.9708, 0.5], ["B", "4h", 0.2018, 0.8137, 0.5]], "relaxed_in": "r²SCAN", "before_relaxation": {"source": "a calculated one from the Open Quantum Materials Database", "space_group": "Pbam", "cell": {"a": 5.895, "b": 11.317, "c": 3.359}, "sites": [["Mg", "4g", 0.1272, 0.1501, 0], ["Al", "4g", 0.1416, 0.4088, 0], ["B", "4h", 0.0168, 0.6965, 0.5], ["B", "4h", 0.1155, 0.5504, 0.5], ["B", "4h", 0.1321, 0.971, 0.5], ["B", "4h", 0.2012, 0.8137, 0.5]]}}, "values": {"formation_energy_eV_per_atom": -0.138, "energy_above_hull_meV_per_atom": 44, "cohesive_energy_eV_per_atom": 5.15, "band_gap_eV": 0.0, "states_at_fermi_level_per_eV_per_atom": 0.08, "unenhanced_sommerfeld_coefficient_mJ_per_K2_per_mol_of_atoms": 0.19, "density_g_per_cm3": 2.81, "volume_Å3_per_atom": 9.3, "magnetic_order": "none", "dimensions_of_bonding": 3, "is_polar": false, "nearest_neighbours_Å": {"B–B": 1.69, "Al–B": 2.2, "Mg–B": 2.53}, "neighbours": {"Mg": "14 B at 2.53 to 2.72 Å and 2 Al at 2.92 and 2.94 Å", "Al": "10 B at 2.20 to 2.32 Å, 1 Al at 2.64 Å and 2 Mg at 2.92 and 2.94 Å", "B1": "3 B (1 at 1.71, 1 at 1.75 and 1 at 1.86 Å), 2 Al at 2.26 Å and 4 Mg (2 at 2.56 and 2 at 2.72 Å)", "B2": "3 B (1 at 1.73, 1 at 1.75 and 1 at 1.77 Å), 4 Al (2 at 2.30 and 2 at 2.32 Å) and 2 Mg at 2.53 Å", "B3": "3 B (1 at 1.69, 1 at 1.73 and 1 at 1.82 Å), 2 Al at 2.25 Å and 4 Mg (2 at 2.64 and 2 at 2.65 Å)", "B4": "3 B (1 at 1.71, 1 at 1.82 and 1 at 1.86 Å), 2 Al at 2.20 Å and 4 Mg (2 at 2.60 and 2 at 2.69 Å)"}, "shortest_distances_of_other_pairs_Å": {"Mg–Mg": 3.35}, "lowest_mixture_of_other_formulas": [{"formula": "MgAl2B6", "space_group": "P6/mmm", "share_of_atoms": 0.643, "formation_energy_eV_per_atom": -0.137, "structure_is_from": "Alexandria"}, {"formula": "Mg4AlB10", "space_group": "P6/mmm", "share_of_atoms": 0.357, "formation_energy_eV_per_atom": -0.182, "structure_is_from": "the Materials Project"}], "energy_above_that_mixture_meV_per_atom": 15}, "measured": ["Measured on MgAlB4 (phase not stated): band gap 0 eV (a metal, no gap)."], "notes_on_the_results": {"notes": ["The crystal lies 44 meV per atom above another structure of this formula, one from the Materials Project in space group P6/mmm. That structure has a formation energy of −0.182 eV per atom and 8.9 Å³ per atom, and is listed with 6 atoms in its primitive cell. On its own mesh of k-points, that structure's gap is zero in r²SCAN.", "No moments survive from a start with parallel spins."]}, "run_times": {"relaxation_and_ground_state": ["The learned potential PET-MAD, first guess at the structure, which DFT may not use (24 atoms): 11 s on 4 vCPUs (AMD EPYC).", "r²SCAN single point, 2 runs (24 atoms): 17 s (162 k-points, light settings) and 19 s (48 k-points, spin-polarised) on 4 vCPUs (Intel Xeon).", "r²SCAN single point, 2 runs (24 atoms): 7 s (162 k-points, spin-polarised, light settings) and 10 s (396 k-points) on 16 vCPUs (Intel Xeon).", "r²SCAN relaxation, 2 runs (24 atoms): 7 s (396 k-points, 4 steps) and 8 s (180 k-points, 6 steps) on 16 vCPUs.", "r²SCAN single point with band energies (24 atoms, 216 k-points, bands at 176 k-points): 13 s on 16 vCPUs (Intel Xeon).", "Together these used 15 vCPU-minutes."]}}